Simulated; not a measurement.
{"formula": "PbO2", "space_group": "C2/m", "property": "elastic stiffness", "method": {"name": "r²SCAN, from the stresses under strains of about 2% with the atoms relaxed, at 0 K", "program": "dft", "known_error": "In our tests of r²SCAN on semiconductors and insulators without moments, the bulk modulus was typically 6% from the measured one (167 crystals), and the shear modulus 4%, mostly too high (57). The strained cells have tetrahedra with Blöchl's correction."}, "notes": ["The constants are the independent ones, in Voigt's notation, with x along a and y in the plane of a and b.", "The first three moduli are a polycrystal's, as Hill's means of Reuss's and Voigt's bounds, and they give the sound speeds and the Debye temperature. The hydrostatic bulk modulus is a single crystal's, in the limit of zero pressure. The minimum conductivity is Cahill's estimate of what vibrations alone would carry in the same solid fully disordered, at high temperature, and isn't the crystal's.", "An elastically stable crystal can still have unstable vibrations.", "The values leave out spin–orbit coupling."], "caution": "Some of these results are doubtful; see the notes after them.", "values": {"bulk_modulus_GPa": 69.4, "shear_modulus_GPa": 29.7, "young_modulus_GPa": 77.9, "poisson_ratio": 0.31, "elastically_stable": true, "elastic_constants_GPa": {"C11": 150, "C12": 87.1, "C13": 64.8, "C22": 233, "C23": 68.4, "C33": 72.0, "C44": 40.3, "C55": 20.4, "C66": 46.3, "C15": -35.7, "C25": -26.5, "C35": -23.6, "C46": -3.0}, "density_g_per_cm3": 9.01, "hydrostatic_bulk_modulus_GPa": 39.4, "bulk_modulus_bounds_GPa": [39.4, 99.5], "shear_modulus_bounds_GPa": [22.3, 37.0], "universal_anisotropy_index": 4.8, "bulk_over_shear_modulus": 2.34, "young_moduli_along_x_y_z_GPa": [72.8, 161, 34.4], "linear_compressibilities_along_x_y_z_per_TPa": [6.25, 0.15, 19.0], "longitudinal_sound_speed_km_per_s": 3.48, "transverse_sound_speed_km_per_s": 1.81, "mean_sound_speed_km_per_s": 2.03, "debye_temperature_K": 247, "minimum_lattice_thermal_conductivity_W_per_m_K": 0.66}, "measured": ["Measured on PbO2 (rutile type, P42/mnm): bulk modulus 175 GPa.", "Measured on PbO2 (P42/mnm): density 9.3 g/cm³.", "Measured on PbO2 (P42/mnm): density 9.4 g/cm³ (298 K).", "Measured on PbO2 (plattnerite, P42/mnm): density 9.64 g/cm³."], "structure": {"cell": {"a": 15.581, "b": 3.396, "c": 5.018, "beta": 95.19}, "sites": [["Pb", "2a", 0, 0, 0], ["Pb", "4i", 0.3413, 0, 0.4544], ["O", "4i", 0.0903, 0, 0.351], ["O", "4i", 0.2335, 0, 0.7183], ["O", "4i", 0.4302, 0, 0.149]], "relaxed_in": "r²SCAN", "starting_structure": "a calculated one from the Open Quantum Materials Database"}, "ground_state": {"method": "r²SCAN", "program": "dft", "energy_above_hull_meV_per_atom": 45, "magnetic_order": "none"}, "notes_on_the_results": {"notes": ["The crystal is so anisotropic that its polycrystal's moduli are only a rough guide.", "A strain moves atoms by up to 0.07 Å, so a constant may depend on the strain's size. In one such metal, a shear constant was two fifths lower at a third of the strain, and in another it hardly changed.", "The remaining notes are on the crystal's structure and ground state.", "The crystal's relaxation moved far from the starting structure.", "The crystal lies 45 meV per atom above another structure of this formula, a measured one (COD 9014175) in space group P4_2/mnm.", "In r²SCAN, a gap as narrow as this crystal's is often half the real one, or less."]}, "run_times": {"this_property": ["r²SCAN relaxation in a fixed cell for the elastic constants, 9 runs (9 atoms, 4,693 k-points): from 36 s (1 step) to 69 s (5 steps) on 16 vCPUs (AMD EPYC), summing to 8.5 min.", "r²SCAN single point for the elastic constants (9 atoms, 4,693 k-points): 29 s on 16 vCPUs (AMD EPYC).", "Together these used 2.4 vCPU-hours."]}}